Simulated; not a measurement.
{"formula": "Sr7SiN6", "space_group": "Pbcn", "property": "Bader charges", "method": {"name": "r²SCAN, with Bader's analysis of the density", "program": "our DFT code", "known_error": "In our tests on over 100 crystals, our DFT code's and VASP's mean charges of an element differed by 0.01 e in the median, and by about 0.3 e at most, in perchlorates, where our DFT code's match a calculation with all the electrons."}, "notes": ["Sites are numbered by element in the order of the structure's list, and are given only where an element's atoms differ by 0.05 e or more.", "A Bader charge is not an oxidation state: in a salt it's usually smaller, and in an alloy it also counts how the atoms share the space.", "Our own script averages the atoms' charges, and gives any maximum of the density on a bond between two like atoms of a non-metal or metalloid to those atoms.", "The remaining notes are on the crystal's structure and ground state.", "The gap in r²SCAN is typically 20 to 30% too narrow, by our tests."], "structure": {"cell": {"a": 11.482, "b": 6.543, "c": 13.651}, "sites": [["Sr", "4c", 0, 0.0604, 0.25], ["Sr", "8d", 0.0391, 0.2402, 0.5208], ["Sr", "8d", 0.2055, 0.3871, 0.1271], ["Sr", "8d", 0.2235, 0.3554, 0.875], ["Si", "4c", 0, 0.5723, 0.25], ["N", "8d", 0.0424, 0.4139, 0.351], ["N", "8d", 0.1196, 0.2676, 0.7114], ["N", "8d", 0.1661, 0.0936, 0.0002]], "relaxed_in": "r²SCAN", "starting_structure": "a calculated one from the Materials Project"}, "values": {"mean_charges_e": {"Sr": 1.38, "Si": 3.02, "N": -2.12}, "charges_of_unlike_sites_e": {"N1": -2.18, "N2": -2.18, "N3": -1.98}, "mean_basin_volumes_Å3": {"Sr": 18.7, "Si": 3.8, "N": 20.3}}, "ground_state": {"method": "r²SCAN", "program": "our DFT code", "energy_above_hull_meV_per_atom": 0, "magnetic_order": "none"}, "run_times": {"this_property": ["Our DFT code, r²SCAN single point with Bader charges (56 atoms, 54 k-points): 60 s on 16 vCPUs (Intel Xeon)."]}}